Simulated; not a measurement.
{"formula": "Na3Sb", "space_group": "Fm-3m", "property": "lattice thermal conductivity", "of": {"temperature_K": 300}, "method": {"name": "the phonons' Boltzmann equation with three-phonon, four-phonon and isotope scattering, and wave-like tunnelling between branches, on forces from r²SCAN+rVV10", "program": "The DFT code, phono3py 4.13 and FourPhonon 1.3, with our own scripts for the force constants", "known_error": "In our tests near 300 K, some in PBEsol, crystals that were too anharmonic for this method or had imaginary modes came out at 0.3 to 4 times the measured value."}, "notes": ["An element's sites are numbered in the order in which the structure lists them.", "Wavevectors q are in the reciprocal axes of the conventional cell.", "The values leave out spin–orbit coupling.", "The remaining notes are on the crystal's structure and ground state.", "Without spin–orbit coupling, a narrow gap in r²SCAN+rVV10 of a compound of Sb, Te, Hg or Tl can be too wide as well as too narrow.", "With spin–orbit coupling a gap in r²SCAN+rVV10 is usually too narrow, so it needn't be nearer the real one than the gap without."], "caution": "Some of these results are doubtful; see the notes after them.", "values": {"conductivity_W_per_m_K": null}, "structure": {"cell": {"a": 7.427}, "sites": [["Na", "4a", 0, 0, 0], ["Na", "8c", 0.25, 0.25, 0.25], ["Sb", "4b", 0.5, 0.5, 0.5]], "relaxed_in": "r²SCAN+rVV10", "starting_structure": "a calculated one from the Materials Cloud three-dimensional crystals database, as copied in the data set Massive Atomic Diversity"}, "ground_state": {"method": "r²SCAN+rVV10", "program": "dft", "energy_above_hull_meV_per_atom": 15, "magnetic_order": "none"}, "notes_on_the_results": {"notes": ["The conductivity isn't settled, since at 300 K the calculated widths of its phonons are on average 21.9% of their frequencies, counting none as over 100%, and we trust this perturbation theory only up to 8%. Without four-phonon scattering, whose calculated rates are unsure once they are so high, the mean width would be 10.1%. The fitted force constants give no imaginary phonon.", "The solution itself came to 0.76 W/(m K), as a mean over directions. That and the figures below may be far off, and count as no values. In our tests, crystals that were too anharmonic mostly came out at 0.4 to 0.9 times their measured conductivities, but CuI at 4 times. The force constants were fitted to the forces in 72 randomly displaced supercells, with Born charges found by perturbation theory with r²SCAN.", "The heat capacity is 1.56 MJ/(m³ K). In displacements as large as classical thermal motion's, the cubic forces are 24% of the harmonic ones. The strongest bonds set that figure, which says little of a loosely held atom. Over all the modes, most of which carry little heat, the phonons' widths are on average 21.9% of their frequencies, and would be 10.1% without four-phonon scattering. Four-phonon collisions make 32% of the scattering of those that carry the heat.", "Half of the heat is carried by phonons below 47 cm⁻¹, and nine tenths below 154, in a spectrum that reaches 211. Half is carried by free paths of over 1.4 nm, in modes that hold 2.8% of the heat capacity. Half is carried by phonons that are faster than 2.4 km/s, and half by those that live longer than 0.66 ps. These medians follow whichever modes still carry the heat, so more scattering can raise them.", "By frequency, in steps of 20 cm⁻¹ from zero, the shares of the heat are 11, 31, 23, 9, 9, 4, 1, 6 and 4%, with 4% above 180. By branch, counted from the lowest at each wavevector, the first 6 carry 19, 25, 25, 7, 5 and 5%, and the other 6 together 14%.", "These are the 8 modes with the largest shares of the heat on this mesh of 3,375 wavevectors, each with its number of equivalent wavevectors, its frequency, speed and lifetime, and their joint share: branch 3 at q = (1/15, 1/15, 1/15), ×8, 24 cm⁻¹, 4.5 km/s, 8.2 ps, 5.7%; branch 3 at q = (1/5, 1/15, 1/15), ×24, 40 cm⁻¹, 4.1 km/s, 2.9 ps, 3.5%; branch 3 at q = (2/15, 2/15, 0), ×12, 36 cm⁻¹, 4.0 km/s, 4.4 ps, 2.7%; branch 3 at q = (2/15, 0, 0), ×6, 19 cm⁻¹, 3.1 km/s, 11 ps, 2.6%; branch 2 at q = (1/5, 1/15, 1/15), ×24, 27 cm⁻¹, 2.9 km/s, 4.1 ps, 2.4%; branch 2 at q = (2/15, 0, 0), ×6, 18 cm⁻¹, 3.0 km/s, 9.7 ps, 2.1%; branch 1 at q = (2/15, 0, 0), ×6, 18 cm⁻¹, 3.0 km/s, 9.7 ps, 2.1%; branch 2 at q = (2/15, 2/15, 0), ×12, 26 cm⁻¹, 3.0 km/s, 5.7 ps, 2.0%. The modes nearest Γ also stand for the longer waves that the mesh misses, so their shares, and those of the lowest frequencies, depend on the mesh. The four-phonon rates are sampled at random, so the lifetime and share of a mode that is scattered mostly that way can be far off.", "It would be 62% higher without four-phonon scattering, the same with one isotope of each element, and 1% lower by relaxation times, which treat every collision as resisting the flow. Tunnelling between modes gives 34% of it, or 0.26 W/(m K), which is left out of the shares of the heat above. Our own correction for the longest sound waves, which phono3py's mesh samples poorly, gives 5% of the conductivity. In grains of 100 nm, whose walls scatter every phonon, it is 0.72 W/(m K), or 95% as much. That includes 0.26 W/(m K) of tunnelling, which was calculated again with the walls' scattering added to the modes' widths. Of the heat in those grains, tunnelling aside, half is carried below 50 cm⁻¹ and nine tenths below 156, and the lowest three branches carry 67%. Tunnelling isn't calculated again for the mean values without four-phonon scattering and with one isotope of each element, but is held at 0.26 W/(m K).", "By the fitted force constants, the lowest optical mode at Γ is 89 cm⁻¹, with 73% of its kinetic energy on Na (66% on Na1) and 27% on Sb; and the lowest mode of the waves that double the cell, at X, is 15 cm⁻¹, moving the atoms mostly across the wavevector, with 66% of its kinetic energy on Na (46% on Na1 and 20% on Na2) and 34% on Sb. Under 40 cm⁻¹ the fit can be off by tens of cm⁻¹, and can hide a weak instability. A mode can be low because its atoms are heavy, so these shares needn't show which atom is held most loosely.", "At 300 K its phonons are strongly damped. Heat then also shifts their frequencies, which is left out, and can change the value by a third or more.", "In its harmonic spectrum, by frozen waves, a mode at Γ or on the zone's boundary is too soft, beside the calculation's noise, to be sure of its frequency or that it's real.", "The remaining notes are on the crystal's structure and ground state.", "The crystal lies 15 meV per atom above another structure of this formula, a measured one (COD 1010292) in space group P6_3/mmc."]}, "run_times": {"this_property": ["Drawing of randomly displaced supercells: 1 s on 4 vCPUs (AMD EPYC).", "r²SCAN+rVV10 single point, 48 runs: from 4 s (24 atoms, 16 k-points) to 19 s (32 atoms, 3×3×3 k-mesh) on 16 vCPUs (AMD EPYC), summing to 6.8 min.", "r²SCAN+rVV10 single point, 28 runs: from 6 s (16 atoms, 16 k-points) to 16 s (28 atoms, 2×2×2 k-mesh) on 4 vCPUs (AMD EPYC), summing to 5.3 min.", "r²SCAN DFPT permittivity and Born charges with their ground state (4 atoms, 6×6×6 k-mesh, 9×9×9 k-mesh for the density and further k-points of its own for the field's response): 26 s on 4 vCPUs (AMD EPYC).", "phono3py and FourPhonon, phonon Boltzmann transport with three-phonon scattering and randomly sampled four-phonon processes, after a fit of force constants to given forces (4 atoms, 3,375 three-phonon q-points): 1.7 min on 16 vCPUs (AMD EPYC).", "Together these used 2.7 vCPU-hours."]}}